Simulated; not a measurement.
{"formula": "BaGe2O5", "space_group": "Cmce", "property": "band gap", "method": {"name": "HSE06, without phonons or spin–orbit coupling, but for the values that name the coupling", "program": "dft", "known_error": "In our tests on 31 oxides and halides of Zn, Cd, Ga, In, Ge, Sn or Sb, HSE06's gap was nearly always narrower than the measured one, by 0.55 eV on average."}, "notes": ["The remaining notes are on the crystal's structure and ground state.", "The measured crystal that matches it was made under high pressure, and may be only metastable at normal pressure."], "values": {"band_gap_eV": 3.91, "gap_type": "direct", "valence_top_at": "Γ", "conduction_bottom_at": "Γ", "least_direct_gap_eV": 3.91, "band_gap_with_spin_orbit_eV": 3.91}, "structure": {"cell": {"a": 5.546, "b": 9.874, "c": 14.358}, "sites": [["Ba", "8f", 0, 0.1627, 0.0807], ["Ge", "8f", 0, -0.0043, 0.3591], ["Ge", "8f", 0, 0.1723, 0.8176], ["O", "8e", 0.25, 0.2535, 0.25], ["O", "8f", 0, -0.0057, 0.2386], ["O", "8f", 0, 0.1674, 0.3989], ["O", "16g", 0.2437, 0.0905, 0.9063]], "relaxed_in": "r²SCAN", "starting_structure": "a measured one from the Crystallography Open Database"}, "ground_state": {"method": "r²SCAN", "program": "dft", "energy_above_hull_meV_per_atom": 29, "band_gap_eV": 2.77, "magnetic_order": "none"}, "notes_on_the_results": {"notes": ["Spin–orbit coupling doesn't change the gap in r²SCAN on this structure, and so is taken not to change HSE06's."]}, "run_times": {"this_property": ["HSE06 single point (32 atoms, 32 k-points): 2.8 min on 16 vCPUs (AMD EPYC).", "r²SCAN+SOC single point with band energies (32 atoms, 32 k-points, with a search for the band edges): 17 min on 16 vCPUs (AMD EPYC).", "Together these used 5.3 vCPU-hours.", "Of these, the runs added for a study of the band edges with spin–orbit coupling used 4.5 vCPU-hours."]}}